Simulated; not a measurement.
{"formula": "Yb2Te2S2O13", "space_group": "P-1", "property": "magnetic ground state among collinear orders", "method": {"name": "r²SCAN", "program": "dft", "known_error": "On compounds of Ce, Yb and the actinides in our tests, it told rightly whether a magnet has a net moment or is an antiferromagnet in 29 of 41, and gave moments to 30 of 43 that have no magnetic order. Its competing phases and elements may have used any of our builds. Put on one zero, their energies agreed within 0.13 meV per atom in nine of ten, but about one magnetic run in fifty ended in another state."}, "notes": ["The moments are spins alone, and a site's is that within a sphere whose radius is about 0.4 of its atom's shortest bond.", "A label such as Yb1 counts that element's sites, in the structure's order.", "The values with spin–orbit coupling rest on a further run, with no atom moved and the spins started along c. All the others leave it out.", "r²SCAN binds trivalent Yb too weakly, by about 0.6 eV for each Yb atom beyond its usual error, and divalent YbCl₂ by 0.4, in our tests against measurement. It also puts Yb's filled 4f levels too high, which narrows the gap of a compound of divalent Yb or closes it.", "Beside the open 4f shell of trivalent Ce, Eu or Yb, the gap in r²SCAN usually opens at the 4f levels, and was 4 to 8 times too narrow in our tests on five oxides.", "With spin–orbit coupling a gap in r²SCAN is usually too narrow, so it needn't be nearer the real one than the gap without."], "caution": "Some of these results are doubtful; see the notes after them.", "structure": {"cell": {"a": 5.346, "b": 8.232, "c": 13.24, "alpha": 88.9, "beta": 87.7, "gamma": 72.56}, "sites": [["Yb", "2i", 0.0935, 0.2328, 0.3801], ["Yb", "2i", 0.2369, 0.2226, 0.8741], ["Te", "2i", 0.4455, 0.5758, 0.3653], ["Te", "2i", 0.4573, 0.4464, 0.117], ["S", "2i", 0.1097, 0.0854, 0.1267], ["S", "2i", 0.2695, 0.0739, 0.6217], ["O", "2i", 0.0438, 0.1908, 0.219], ["O", "2i", 0.112, 0.9776, 0.8952], ["O", "2i", 0.1263, 0.5892, 0.1331], ["O", "2i", 0.1435, 0.1599, 0.7153], ["O", "2i", 0.1576, 0.9389, 0.5945], ["O", "2i", 0.1563, 0.1971, 0.0441], ["O", "2i", 0.2208, 0.2045, 0.54], ["O", "2i", 0.256, 0.5623, 0.5745], ["O", "2i", 0.3079, 0.4034, 0.3323], ["O", "2i", 0.3489, 0.9422, 0.1411], ["O", "2i", 0.3906, 0.4058, 0.9616], ["O", "2i", 0.4111, 0.4173, 0.7713], ["O", "2i", 0.4457, 0.9965, 0.3653]], "relaxed_in": "r²SCAN", "starting_structure": "a measured one from the Crystallography Open Database"}, "values": {"magnetic_order": "antiferromagnetic", "kind_of_order_is_decided_in_this_method": false, "net_moment_μB_per_formula_unit": 0.0, "site_moments_μB": {"Yb1": [0.94, -0.94], "Yb2": [0.95, -0.95]}, "with_spin_orbit": {"sizes_of_spin_moments_μB": {"Yb": 0.87}}, "without_it_on_the_same_k_points": {"sizes_of_spin_moments_μB": {"Yb": 0.94}}, "list_of_orders": [{"order": "the ground state's order (spins opposed in all of the Yb2–Yb2 pairs at 5.16 Å, all of the Yb1–Yb1 pairs at 5.18 Å and none of the Yb1–Yb2 pairs at 5.43 Å)", "energy_meV_per_magnetic_atom": -0.1}, {"order": "spins opposed in all of the Yb2–Yb2 pairs at 5.16 Å, none of the Yb1–Yb1 pairs at 5.18 Å and none of the Yb1–Yb2 pairs at 5.43 Å", "energy_meV_per_magnetic_atom": -0.1}, {"order": "spins opposed in all of the Yb2–Yb2 pairs at 5.16 Å, none of the Yb1–Yb1 pairs at 5.18 Å and half of the Yb1–Yb2 pairs at 5.43 Å", "energy_meV_per_magnetic_atom": -0.1}, {"order": "parallel spins", "energy_meV_per_magnetic_atom": 0}]}, "ground_state": {"method": "r²SCAN", "program": "dft", "energy_above_hull_meV_per_atom": 0}, "notes_on_the_results": {"notes": ["By their coarse meshes of k-points, the list's energies can be several meV off.", "The lowest orders that were compared lie within 1 meV per magnetic atom of each other, so in this method the crystal would order only below about 10 K, if at all, unless other pairs of spins couple more strongly.", "The magnetic order is undecided, since the lowest states are too close to rank with confidence. One of them has a net moment of 1.0 μB per formula unit, and the values are for another. Spins are opposed in all of the Yb2–Yb2 pairs at 5.15 Å and in all of the Yb1–Yb1 pairs at 5.23 Å. The spins form alternating (111) layers, 1.8 to 3.0 Å apart.", "This is the lowest state found from 36 collinear starts. The list's distances and energies, per Yb, are from rougher runs with fewer k-points, on the structure to which parallel spins first relaxed. With the two compared states relaxed and with the full k-points, this state lies 0.1 meV per Yb below parallel spins. The list leaves out further states, from −0.1 up.", "The ground state's band edges weren't searched for again with spin–orbit coupling, so its gap with that may be too wide."]}}